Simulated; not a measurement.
{"formula": "V2GaSn2", "space_group": "Cmce", "property": "relaxed structure and formation energy", "method": {"name": "r²SCAN", "program": "dft", "known_error": "On magnetic metals in our tests, it missed measured formation enthalpies by 0.08 eV per atom and volumes by 2% on average. Its competing phases and elements may have used one too. Put on one zero, their energies agreed within 0.13 meV per atom in nine of ten, but about one magnetic run in fifty ended in another state."}, "notes": ["A learned potential took the relaxation's first steps, and DFT finished it. No distortion of lower symmetry was looked for, except any that an order of spins or orbitals brings, so the crystal may be unstable against one.", "The values with spin–orbit coupling rest on a further run, with no atom moved and the spins started along c. All the others leave it out.", "The hull is built from a list of measured and predicted phases of these elements, in the same method. Most of those were relaxed by a learned potential and then loosely by DFT, which in a few left the potential's cell as it was.", "In our tests the cohesive energies of 22 transition metals missed by 0.4 eV per atom on average, and a compound carries its elements' errors in proportion.", "The states at the Fermi level are averaged over about 0.1 eV.", "A label such as V1 counts that element's sites, in the structure's order.", "The formation energy is relative to bcc V, α-Ga and grey Sn.", "Our list of phases has no other structure of this formula, so none was compared.", "r²SCAN puts grey tin, the reference for Sn, about 0.1 eV per atom too far below white tin, the metal (against the real difference in Mehl et al., arXiv:2010.07168). So a metal's formation energy can be about 0.1 eV too high for each Sn atom, as our fit to measured intermetallics also finds, with a wide scatter. That changes its energy above the hull only where elemental Sn is a competing phase."], "caution": "Some of these results are doubtful; see the notes after them.", "values": {"formation_energy_eV_per_atom": -0.141, "energy_above_hull_meV_per_atom": 31, "cohesive_energy_eV_per_atom": 3.88, "band_gap_eV": 0.0, "states_at_fermi_level_per_eV_per_atom": 0.3, "unenhanced_sommerfeld_coefficient_mJ_per_K2_per_mol_of_atoms": 0.71, "density_g_per_cm3": 7.62, "volume_Å3_per_atom": 17.83, "magnetic_order": "antiferromagnetic", "kind_of_order_is_decided_in_this_method": true, "net_moment_μB_per_formula_unit": 0.0, "formation_energy_with_spin_orbit_eV_per_atom": -0.14, "band_gap_with_spin_orbit_eV": 0.0, "states_at_fermi_level_with_spin_orbit_per_eV_per_atom": 0.3, "dimensions_of_bonding": 3, "is_polar": false, "nearest_neighbours_Å": {"V–Ga": 2.58, "V–Sn": 2.77}, "neighbours": {"V1": "1 Ga at 2.68 Å, 6 Sn (2 at 2.78, 2 at 2.87 and 2 at 2.90 Å) and 4 V at 2.81 Å", "V2": "4 Ga (2 at 2.58 and 2 at 2.68 Å), 4 Sn (1 at 2.77, 1 at 2.79 and 2 at 2.91 Å) and 3 V (2 at 2.81 and 1 at 2.83 Å)", "Ga": "5 V (2 at 2.58 and 3 at 2.68 Å), 2 Ga at 2.81 Å and 4 Sn (2 at 2.99 and 2 at 3.17 Å)", "Sn1": "5 V (1 at 2.77, 2 at 2.78 and 2 at 2.91 Å), 4 Ga (2 at 2.99 and 2 at 3.17 Å) and 4 Sn (1 at 3.15, 1 at 3.31 and 2 at 3.51 Å)", "Sn2": "5 V (1 at 2.79, 2 at 2.87 and 2 at 2.90 Å) and 8 Sn at 3.15 to 3.54 Å"}, "lowest_mixture_of_other_formulas": [{"formula": "VGa", "space_group": "P4/mmm", "share_of_atoms": 0.4, "formation_energy_eV_per_atom": -0.301, "structure_is_by_analogy": true}, {"formula": "V2Sn", "space_group": "I4/mmm", "share_of_atoms": 0.3, "formation_energy_eV_per_atom": -0.17, "structure_is_from": "OQMD"}, {"formula": "Sn", "share_of_atoms": 0.3}], "energy_above_that_mixture_meV_per_atom": 31}, "measured": ["Measured at an unlisted temperature: a = 5.603 Å, b = 18.798 Å and c = 6.719 Å (Ye et al., Acta Crystallographica C, 1990; COD 9007790). The relaxed volume is 0.8% larger. In the measured cell, the relaxed fractional coordinates put every atom within 0.05 Å of its measured place.", "Measured: volume 17.69 Å³/atom (diffraction)."], "structure": {"cell": {"a": 5.613, "b": 18.791, "c": 6.761}, "sites": [["V", "8e", 0.25, 0.1586, 0.25], ["V", "8f", 0, 0.0747, 0.5249], ["Ga", "8e", 0.25, 0.0158, 0.25], ["Sn", "8f", 0, 0.1102, 0.9224], ["Sn", "8f", 0, 0.2221, 0.5746]], "relaxed_in": "r²SCAN", "before_relaxation": {"source": "a measured one from the Crystallography Open Database", "space_group": "Cmce", "cell": {"a": 5.603, "b": 18.798, "c": 6.719}, "sites": [["V", "8e", 0.25, 0.1595, 0.25], ["V", "8f", 0, 0.0757, 0.5316], ["Ga", "8e", 0.25, 0.0181, 0.25], ["Sn", "8f", 0, 0.1114, 0.9247], ["Sn", "8f", 0, 0.2221, 0.5795]]}}, "notes_on_the_results": {"notes": ["The relaxed crystal is itself among the listed phases, one from the Materials Project, and the Materials Project or the COD lists a sample in its space group.", "Only some starts reach its moments, and DFT often gives such a metal moments that the real one lacks, so this one's may not be real."]}, "run_times": {"relaxation_and_ground_state": ["r²SCAN single point, 3 runs (20 atoms): from 16 s (120 k-points, light settings) to 37 s (36 k-points, spin-polarised) on 4 vCPUs (AMD EPYC), summing to 73 s.", "r²SCAN single point, 14 runs: from 17 s (20 atoms, 120 k-points, spin-polarised, light settings) to 2.8 min (40 atoms, 60 k-points, spin-polarised, light settings) on 16 vCPUs (AMD EPYC), summing to 11 min.", "r²SCAN relaxation, 5 runs (20 atoms, 144 k-points, spin-polarised): from 43 s to 74 s (both of those: 6 steps) on 16 vCPUs (AMD EPYC), summing to 4.9 min.", "r²SCAN single point (20 atoms, 120 k-points, spin-polarised, light settings): 1.7 min on 16 vCPUs (AMD EPYC).", "r²SCAN single point (20 atoms, 36 k-points, spin-polarised): 74 s on 4 vCPUs (AMD EPYC).", "r²SCAN single point with band energies (20 atoms, 270 k-points, bands at 116 k-points, spin-polarised): 2.1 min on 16 vCPUs (AMD EPYC).", "r²SCAN single point with density of states (20 atoms, 75 k-points, 600-point k-mesh for the density of states, spin-polarised): 66 s on 16 vCPUs (AMD EPYC).", "r²SCAN+SOC single point with density of states (20 atoms, 75 k-points, 600-point k-mesh for the density of states): 13 min on 16 vCPUs (AMD EPYC).", "Together these used 9.3 vCPU-hours."]}}